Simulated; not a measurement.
{"formula": "Li4NpO5", "space_group": "I4/m", "property": "Bader charges", "method": {"name": "r²SCAN+U (U = 1 eV on Np), with Bader's analysis of the density", "program": "our DFT code", "known_error": "In our tests on over 100 crystals, our DFT code's and VASP's mean charges of an element differed by 0.01 e in the median, and by about 0.3 e at most, in perchlorates, where our DFT code's match a calculation with all the electrons."}, "notes": ["Sites are numbered by element in the order of the structure's list, and are given only where an element's atoms differ by 0.05 e or more.", "A Bader charge is not an oxidation state: in a salt it's usually smaller, and in an alloy it also counts how the atoms share the space.", "Our own script averages the atoms' charges, and gives any maximum of the density on a bond between two like atoms of a non-metal or metalloid to those atoms.", "The values leave out spin–orbit coupling.", "The remaining notes are on the crystal's structure and ground state.", "The ground state's moments on neptunium are the spins alone, without the orbital moments that spin–orbit coupling brings. The real moments on neptunium, and their order, may be quite different, or they may vanish.", "With spin–orbit coupling a gap in r²SCAN+U is usually too narrow, so it needn't be nearer the real one than the gap without.", "r²SCAN+U can choose the wrong magnetic order, or give one to a crystal that really has none."], "values": {"mean_charges_e": {"Li": 0.9, "Np": 2.75, "O": -1.27}, "charges_of_unlike_sites_e": {"O1": -1.33, "O2": -1.26}, "mean_basin_volumes_Å3": {"Li": 3.0, "Np": 13.7, "O": 14.4}}, "structure": {"cell": {"a": 6.655, "c": 4.42}, "sites": [["Li", "8h", 0.1886, 0.4154, 0], ["Np", "2a", 0, 0, 0], ["O", "2b", 0, 0, 0.5], ["O", "8h", 0.0871, 0.7131, 0]], "relaxed_in": "r²SCAN+U (U = 1 eV on Np)", "starting_structure": "a calculated one from the Materials Project"}, "ground_state": {"method": "r²SCAN+U", "program": "our DFT code", "energy_above_hull_meV_per_atom": 0, "magnetic_order": "antiferromagnetic"}, "run_times": {"this_property": ["Our DFT code, r²SCAN+U single point with Bader charges (40 atoms, 96 k-points, spin-polarised): 49 s on 16 vCPUs (AMD EPYC)."]}}